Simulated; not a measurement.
{"material": "amorphous SiO₂/largely crystalline HfO₂ with an oxide layer of 50% Ag and 50% Y, at 10.9×10¹⁴ cations/cm²", "family": "thinner and thicker dipole layers between amorphous silica and largely crystalline hafnia", "design": {"dopant": "Ag", "codopant": "Y", "share": 50, "cations": 12}, "added_cations_1e14_per_cm2": {"Ag": 5.44, "Y": 5.44}, "method": "Learned potentials made this structure. NEP89 quenched the two films, and PET-MAD relaxed them, and then, with every mass set to 25 u, melted the middle of the stack at 5000 K, held it at 3200 K for 4.5 ps, cooled it to 1400 K in 9 ps and then to 100 K, and relaxed it. r²SCAN at 500 eV (PAW, Γ point, dipole correction) then relaxed it for up to 12 steps, towards 0.12 eV/Å. Atoms tagged 0 stayed where the potentials put them, and those tagged 2 moved as one body. The undoped stacks' and crystalline oxides' values were calculated beforehand in the DFT code, with the same PAW files. A threshold shift is the vacuum step of a blank, which is the same stack with a layer of HfO₂, less this stack's. The blank's layer has as many cations as this one. What HSE06 adds to the blank is taken from a blank with eight. No cell was tested for whether bonds still join the silica to the hafnia.", "check_against_measurements": "At this dose the method failed its check. With La, Al and Y, mean shifts from the blank were 0.37 V off, where predicting no shift gives 0.29, though the three came out in the measured order. From the stack with no layer, which wasn't the check's zero, they were 0.20 V off. The measured values were interpolated or scaled from other doses, and the other elements and quantities are unchecked at this one. No measured shift was compared for Ag. Measured with Y alone, in other stacks: −0.14 V for 0.1 nm of its oxide, and −0.22 V for 0.7 nm (Zheng et al., IEEE Transactions on Electron Devices, 2022).", "limits": "There is no silicon channel, gate metal or fixed charge, and the layer was put at the interface by hand. The potentials have no explicit long-range electrostatics. PET-MAD's energies favour large dipoles more than r²SCAN's do, so it probably exaggerates differences between layers. The slab's free faces can set its gap. The melt's height is fixed by an assumed volume for each oxide, which the added thickness mostly repeats.", "note": "This is one small glass. Its step scatters from glass to glass by 0.6 to 1.2 V, depending on the layer, so only the mean of many is a prediction. A state's shares are as the DFT code divides it among the atoms, and another division would give other shares.", "zero_of_the_shifts": "The blank only adds HfO₂ to HfO₂, which should shift nothing, yet its vacuum step lies 0.41 ± 0.05 V from that of the stack with no layer, for an unknown cause. So the zero of these shifts is unsure by about that much, and those from the blank were mostly more negative than the measured ones.", "threshold_shift_of_all_cells_V": {"mean": -1.019, "standard_error": 0.088, "cells": 117, "mean_from_the_stack_with_no_layer": -0.579}, "r2SCAN": {"vacuum_step_hafnia_less_silica_eV": 2.025, "slab_gap_eV": 1.285, "highest_filled_state_shares": {"Si": 0.0, "O": 0.5, "Hf": 0.02, "Y": 0.01, "Ag": 0.47}, "lowest_empty_state_shares": {"Si": 0.12, "O": 0.53, "Hf": 0.0, "Y": 0.01, "Ag": 0.35}, "threshold_shift_V": -3.877, "largest_force_left_eV_per_angstrom": 0.65, "dopants": {"Ag": {"effective_coordination_number": 3.41, "oxygen_bond_angstrom": 2.329, "share_of_its_oxygens_on_Si": 0.59, "share_of_its_oxygens_on_Hf": 0.41}, "Y": {"effective_coordination_number": 4.99, "oxygen_bond_angstrom": 2.243, "share_of_its_oxygens_on_Si": 0.32, "share_of_its_oxygens_on_Hf": 0.64}}, "Si_O_Si_bridges": 43, "oxygens_on_one_Si": 10, "O_O_bonds": 0}, "structure_from_the_learned_potentials": {"cell_angstrom": [10.5, 10.5, 30.0], "elements": "Si O O O O O O Si O Si O O Si O Si Si O O O O O O O Si O Si Si Si O Si O O Si O Si O O O Si Si O O O O O O Si Si O O O O O O Si Si O O O O O Si Si O O O O Si O Si O Si Hf O O Hf O O Hf Hf Hf O O Hf O O Hf O O O O O O Hf Hf O O Hf O O O O O O O O Hf O O Hf O O Hf Hf O O Hf O O O O O O Hf O Hf O O O Hf O O O Hf Hf Hf Hf O O O O O Hf Hf Y O O Y O Ag Y O Y Ag O O O O O Y O Ag Ag Ag Ag O Y O", "tags": "111010101010111010011001010101100011111010010110000111001101001101000001211112221112221121212212111211121112221221221211222121111212212121212222111111111111111111111111", "positions_angstrom": [[6.224, 1.298, 11.437], [4.489, 6.614, 10.318], [0.857, 4.51, 12.494], [4.388, 4.452, 6.079], [2.459, 7.581, 11.598], [7.135, 4.186, 6.011], [2.286, 2.372, 11.817], [8.097, 5.47, 6.387], [10.007, 6.009, 14.492], [2.338, 1.19, 5.823], [6.4, 1.284, 9.81], [5.652, 2.505, 7.456], [5.739, 7.333, 9.632], [7.078, 6.415, 9.911], [2.129, 3.298, 15.296], [0.326, 8.301, 8.448], [0.397, 9.122, 11.589], [5.387, 7.601, 8.056], [7.51, 8.94, 6.99], [9.114, 0.347, 10.508], [4.226, 6.546, 13.105], [2.685, 3.723, 7.791], [7.8, 0.941, 7.58], [2.343, 3.857, 12.434], [9.202, 10.196, 5.434], [10.323, 4.643, 13.766], [0.176, 9.542, 5.766], [3.594, 6.422, 11.638], [9.549, 5.746, 5.686], [3.236, 1.303, 11.077], [2.675, 4.142, 16.537], [5.148, 8.707, 5.794], [6.307, 1.23, 8.228], [0.181, 9.492, 7.38], [1.859, 8.913, 10.922], [7.124, 2.422, 12.11], [9.568, 8.391, 9.448], [3.134, 4.877, 11.474], [7.38, 4.997, 9.163], [5.132, 10.328, 6.051], [6.505, 5.574, 14.035], [1.743, 5.409, 5.851], [5.978, 4.854, 8.292], [1.898, 1.727, 15.384], [0.517, 6.892, 7.658], [3.406, 1.761, 9.522], [5.54, 6.86, 14.044], [0.481, 6.482, 6.084], [0.49, 7.967, 5.298], [2.345, 2.781, 5.365], [3.814, 0.568, 5.505], [6.034, 8.661, 10.51], [1.661, 8.61, 9.325], [0.498, 3.72, 14.981], [2.765, 4.144, 6.22], [6.256, 7.944, 6.726], [8.089, 3.899, 10.031], [6.293, 8.06, 13.194], [8.501, 5.274, 7.962], [4.662, 1.481, 11.786], [6.557, 0.323, 5.388], [7.849, 10.387, 6.319], [6.793, 8.901, 11.936], [8.382, 8.537, 11.755], [1.267, 0.123, 5.193], [0.9, 2.611, 9.381], [5.297, 0.058, 7.676], [2.272, 2.344, 8.536], [1.971, 1.234, 7.406], [5.749, 4.013, 6.902], [7.004, 6.656, 6.107], [9.47, 9.329, 10.82], [10.051, 2.188, 24.372], [3.555, 10.338, 17.024], [7.247, 4.194, 21.058], [8.241, 4.051, 19.215], [9.678, 8.722, 19.59], [3.653, 3.937, 24.798], [2.21, 7.436, 23.276], [4.801, 5.685, 24.364], [2.783, 3.744, 19.011], [8.673, 3.928, 17.218], [8.604, 2.044, 15.078], [10.049, 5.687, 24.38], [6.051, 5.686, 22.779], [6.093, 0.435, 24.746], [0.788, 2.1, 20.726], [9.49, 2.692, 20.029], [8.901, 7.439, 24.807], [3.918, 7.53, 18.061], [8.904, 0.444, 24.806], [2.112, 0.466, 21.038], [8.902, 3.936, 24.802], [4.8, 9.183, 24.37], [0.787, 9.31, 20.651], [0.8, 9.181, 22.795], [10.054, 0.43, 20.934], [10.444, 1.326, 14.739], [6.838, 8.742, 18.853], [0.844, 3.939, 24.744], [7.31, 7.359, 21.076], [1.897, 7.634, 21.056], [2.001, 5.617, 18.475], [3.328, 9.184, 22.982], [6.848, 5.738, 18.9], [2.051, 3.686, 20.934], [3.128, 6.831, 19.714], [8.58, 2.189, 22.982], [0.844, 0.438, 24.745], [7.466, 7.438, 23.273], [7.261, 2.21, 18.804], [3.652, 7.436, 24.797], [10.052, 9.187, 24.382], [5.925, 5.693, 20.728], [8.579, 9.19, 22.995], [3.325, 5.686, 22.981], [7.596, 1.742, 16.83], [0.807, 2.186, 22.789], [9.067, 0.496, 17.785], [4.576, 9.992, 19.552], [0.799, 5.69, 22.793], [3.331, 2.185, 22.988], [6.094, 3.942, 24.745], [8.522, 0.847, 19.694], [3.653, 0.434, 24.801], [5.943, 9.113, 20.643], [1.128, 7.332, 16.447], [10.402, 1.476, 12.857], [4.093, 2.348, 18.645], [7.467, 0.439, 23.278], [1.532, 2.103, 18.838], [8.578, 5.689, 22.992], [6.092, 7.432, 24.741], [8.326, 7.334, 19.154], [7.464, 3.939, 23.273], [3.092, 0.55, 18.781], [4.8, 2.186, 24.377], [7.23, 0.161, 21.052], [6.054, 2.192, 22.794], [4.18, 5.055, 19.897], [0.843, 7.438, 24.754], [6.054, 9.182, 22.788], [2.215, 3.935, 23.272], [2.216, 0.435, 23.274], [10.155, 5.677, 16.997], [6.139, 3.015, 15.908], [2.939, 3.806, 13.945], [7.114, 3.46, 14.077], [10.391, 9.979, 15.261], [6.131, 4.84, 17.048], [3.002, 6.458, 16.491], [1.564, 9.585, 18.811], [5.334, 9.102, 17.216], [8.219, 6.182, 12.336], [8.957, 7.46, 17.244], [4.995, 7.339, 15.486], [9.511, 5.643, 19.17], [6.662, 10.454, 12.203], [9.001, 4.05, 13.052], [9.322, 2.452, 11.351], [4.739, 7.423, 20.82], [10.41, 8.116, 14.197], [4.447, 1.667, 16.202], [9.913, 1.212, 8.436], [10.434, 4.404, 8.665], [6.531, 0.191, 16.421], [10.462, 9.137, 17.29], [2.737, 10.258, 11.147]]}, "structure_after_r2SCAN": {"cell_angstrom": [10.5, 10.5, 30.0], "elements": "Si O O O O O O Si O Si O O Si O Si Si O O O O O O O Si O Si Si Si O Si O O Si O Si O O O Si Si O O O O O O Si Si O O O O O O Si Si O O O O O Si Si O O O O Si O Si O Si Hf O O Hf O O Hf Hf Hf O O Hf O O Hf O O O O O O Hf Hf O O Hf O O O O O O O O Hf O O Hf O O Hf Hf O O Hf O O O O O O Hf O Hf O O O Hf O O O Hf Hf Hf Hf O O O O O Hf Hf Y O O Y O Ag Y O Y Ag O O O O O Y O Ag Ag Ag Ag O Y O", "tags": "111010101010111010011001010101100011111010010110000111001101001101000001211112221112221121212212111211121112221221221211222121111212212121212222111111111111111111111111", "positions_angstrom": [[6.151, 1.294, 11.467], [4.395, 6.478, 10.184], [0.468, 4.066, 12.116], [4.388, 4.452, 6.079], [2.437, 7.545, 11.563], [7.135, 4.186, 6.011], [2.171, 2.215, 11.696], [8.097, 5.47, 6.387], [10.406, 6.306, 13.525], [2.338, 1.19, 5.823], [6.382, 1.301, 9.823], [5.652, 2.505, 7.456], [5.681, 7.26, 9.63], [7.043, 6.395, 9.911], [1.897, 3.479, 15.088], [0.326, 8.301, 8.448], [0.363, 9.108, 11.545], [5.387, 7.601, 8.056], [7.51, 8.94, 6.99], [9.064, 0.347, 10.543], [4.221, 6.316, 12.91], [2.685, 3.723, 7.791], [7.8, 0.941, 7.58], [2.071, 3.74, 12.17], [9.202, 10.196, 5.434], [10.211, 4.759, 13.468], [0.176, 9.542, 5.766], [3.486, 6.316, 11.506], [9.549, 5.746, 5.686], [3.207, 1.215, 11.014], [2.64, 4.252, 16.261], [5.148, 8.707, 5.794], [6.307, 1.23, 8.228], [0.181, 9.492, 7.38], [1.821, 8.866, 10.9], [6.968, 2.442, 12.217], [9.558, 8.41, 9.434], [2.794, 4.865, 11.271], [7.385, 4.994, 9.171], [5.132, 10.328, 6.051], [6.314, 5.672, 14.332], [1.743, 5.409, 5.851], [5.978, 4.854, 8.292], [1.639, 1.918, 15.314], [0.517, 6.892, 7.658], [3.414, 1.727, 9.481], [5.279, 6.859, 14.037], [0.481, 6.482, 6.084], [0.49, 7.967, 5.298], [2.345, 2.781, 5.365], [3.814, 0.568, 5.505], [5.886, 8.585, 10.546], [1.673, 8.579, 9.295], [0.315, 4.033, 14.852], [2.765, 4.144, 6.22], [6.256, 7.944, 6.726], [8.094, 3.856, 9.992], [6.146, 8.038, 13.202], [8.501, 5.274, 7.962], [4.583, 1.452, 11.773], [6.557, 0.323, 5.388], [7.849, 10.387, 6.319], [6.697, 8.859, 11.934], [8.29, 8.538, 11.741], [1.267, 0.123, 5.193], [0.886, 2.645, 9.301], [5.297, 0.058, 7.676], [2.272, 2.344, 8.536], [1.971, 1.234, 7.406], [5.749, 4.013, 6.902], [7.004, 6.656, 6.107], [9.403, 9.316, 10.833], [9.537, 1.934, 24.421], [3.095, 10.252, 17.075], [6.728, 3.932, 21.07], [7.733, 3.833, 19.202], [9.271, 8.344, 19.616], [3.139, 3.682, 24.848], [1.697, 7.181, 23.326], [4.288, 5.431, 24.414], [2.262, 3.556, 19.236], [8.384, 3.761, 17.276], [8.358, 1.937, 15.136], [9.535, 5.433, 24.43], [5.537, 5.432, 22.829], [5.579, 0.18, 24.796], [0.222, 1.829, 20.803], [8.928, 2.454, 20.109], [8.388, 7.184, 24.857], [3.5, 7.332, 18.051], [8.391, 0.19, 24.856], [1.582, 0.225, 21.073], [8.388, 3.682, 24.852], [4.286, 8.928, 24.42], [0.306, 9.044, 20.702], [0.287, 8.926, 22.845], [9.522, 0.147, 20.894], [10.222, 1.301, 14.832], [6.389, 8.577, 18.897], [0.33, 3.684, 24.794], [6.804, 7.125, 21.095], [1.439, 7.388, 21.061], [1.511, 5.337, 18.498], [2.815, 8.93, 23.032], [6.357, 5.463, 18.921], [1.493, 3.443, 21.069], [2.68, 6.65, 19.716], [8.066, 1.934, 23.032], [0.331, 0.183, 24.794], [6.952, 7.183, 23.323], [6.774, 1.982, 18.686], [3.139, 7.181, 24.847], [9.538, 8.932, 24.432], [5.461, 5.454, 20.8], [8.065, 8.935, 23.045], [2.811, 5.431, 23.031], [7.227, 1.4, 16.758], [0.294, 1.932, 22.839], [8.602, 0.212, 17.861], [4.104, 9.794, 19.572], [0.285, 5.436, 22.843], [2.818, 1.93, 23.038], [5.58, 3.688, 24.795], [7.967, 0.658, 19.738], [3.14, 0.179, 24.851], [5.454, 8.89, 20.7], [0.656, 7.118, 16.454], [10.208, 1.343, 12.958], [3.588, 2.186, 18.763], [6.953, 0.184, 23.328], [1.025, 1.918, 18.923], [8.064, 5.434, 23.042], [5.579, 7.178, 24.79], [7.807, 7.086, 19.16], [6.95, 3.684, 23.323], [2.596, 0.365, 18.862], [4.286, 1.931, 24.427], [6.71, -0.051, 21.096], [5.54, 1.938, 22.844], [3.67, 4.859, 20.003], [0.329, 7.183, 24.804], [5.54, 8.927, 22.838], [1.701, 3.681, 23.322], [1.702, 0.18, 23.324], [9.868, 5.419, 17.321], [5.815, 2.689, 15.869], [2.641, 3.876, 13.671], [6.942, 3.534, 14.274], [10.264, 9.985, 15.432], [5.057, 3.777, 17.758], [2.625, 6.436, 16.378], [1.107, 9.344, 18.847], [4.87, 9.0, 17.288], [8.258, 6.946, 13.908], [8.528, 7.166, 17.279], [4.476, 7.393, 15.32], [9.016, 5.408, 19.335], [6.583, 10.427, 12.179], [8.75, 4.148, 13.212], [9.139, 2.483, 11.551], [4.249, 7.214, 20.816], [10.723, 8.272, 14.263], [4.01, 1.451, 15.975], [9.883, 1.191, 8.596], [10.501, 4.636, 9.097], [6.204, -0.145, 16.306], [9.977, 8.894, 17.375], [2.74, 10.178, 11.085]]}, "run_times": ["melt and quench of 2 cells with the learned potential PET-MAD, 64 runs (168 atoms): 2,908 to 5,626 s each on 4 vCPUs (AMD EPYC, Intel Xeon).", "r²SCAN relaxation, 120 runs (168 atoms): 112 to 866 s each on 16 vCPUs (AMD EPYC, Intel Xeon).", "HSE06 single point, 4 runs (168 atoms): 666 to 1,757 s each on 16 vCPUs (AMD EPYC, Intel Xeon)."]}